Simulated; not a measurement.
{"formula": "SrBi2Ta2O9", "space_group": "Aea2", "property": "second-order optical susceptibility", "method": {"name": "r²SCAN perturbation theory to third order, for the electrons at low frequency with the ions held", "program": "The DFT code, with our own scripts for the figures over directions", "known_error": "In our tests on 17 crystals with gaps over 1.5 eV in r²SCAN, a main entry was typically 15% from the one measured with infrared light and at worst 3 times it, in NaNO₂, and small entries were far rougher."}, "notes": ["The response has local fields but no excitons, and keeps r²SCAN's own gap, which is about 2.9 eV on its k-mesh, though a mesh can miss the band edges.", "d is half of χ⁽²⁾, in Voigt's notation with x, y and z along a, b and c. Symmetry, and Kleinman's at low frequency, gives the entries that aren't listed, and all change sign in the inverted crystal.", "A powder's d is Kurtz and Perry's root mean square over orientations, which ignores phase matching. The largest d is a size, without its sign.", "Miller's ratio is the powder's d over the cube of the mean linear susceptibility.", "Where a cation has a lone pair, as Pb, Bi and Sn can, r²SCAN can greatly overstate the polar distortion, as it did in PbTiO₃ and Sn₂P₂S₆.", "The tests that give the known error had no compound of Bi.", "The values leave out spin–orbit coupling."], "caution": "Some of these results are doubtful; see the notes after them.", "structure": {"cell": {"a": 5.554, "b": 25.159, "c": 5.585}, "sites": [["Sr", "4a", 0, 0, 0], ["Bi", "8b", -0.0065, 0.2003, 0.1081], ["Ta", "8b", -0.0004, 0.0833, 0.5016], ["O", "4a", 0, 0, 0.4866], ["O", "8b", -0.0113, 0.158, 0.477], ["O", "8b", 0.2384, 0.076, 0.2304], ["O", "8b", 0.2405, 0.4256, 0.2508], ["O", "8b", 0.2545, 0.2499, 0.8035]], "relaxed_in": "r²SCAN", "starting_structure": "a calculated one from the Open Quantum Materials Database"}, "values": {"powder_d_pm_per_V": 4.19, "largest_d_with_pump_and_harmonic_polarised_alike_pm_per_V": 6.85, "light_polarised_for_that_d": "at θ = 36° from z and φ = 0° from x", "d_pm_per_V": {"d33": -6.27, "d31": -4.21, "d32": 0.2}, "refractive_indices_for_light_polarised": {"along a": 2.265, "along b": 2.24, "along c": 2.274}, "miller_ratio_pm_per_V": 0.06}, "measured": ["Measured on SrBi2Ta2O9 (Cmc21): refractive index 2.25 (film, at 1064 nm)."], "ground_state": {"method": "r²SCAN", "program": "dft", "energy_above_hull_meV_per_atom": 5, "magnetic_order": "none"}, "notes_on_the_results": {"notes": ["A vibration at Γ is imaginary, at 49i cm⁻¹, so in r²SCAN the crystal would distort, unless zero-point motion or heat holds it. The values are for the structure as it stands.", "The remaining notes are on the crystal's structure and ground state.", "The crystal lies 5 meV per atom above another structure of this formula, a measured one (COD 1525918) in space group Cmc2_1.", "Without spin–orbit coupling, a wide gap in r²SCAN of an oxide of Bi is typically within about 10% of the measured edge of absorption."]}, "run_times": {"this_property": ["r²SCAN DFPT Raman tensors and χ⁽²⁾ with their ground state (28 atoms, 4×4×4 k-mesh, 5×5×5 k-mesh for the density and further k-points of its own for the field's response): 7.0 min on 16 vCPUs (AMD EPYC)."]}}